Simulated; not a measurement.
{"formula": "Sc13Co2", "space_group": "P-1", "property": "magnetic ground state among collinear orders", "method": {"name": "r²SCAN", "program": "dft", "known_error": "On metals with no moment on V to Ni or in an f shell in our tests, it told rightly whether a magnet has a net moment or is an antiferromagnet in 4 of 7, gave moments to 7 of 18 that have no magnetic order, and made weak magnets' moments several times too large. Its competing phases and elements may have used any of our builds. Put on one zero, their energies agreed within 0.13 meV per atom in nine of ten, but about one magnetic run in fifty ended in another state."}, "notes": ["The moments are spins alone, and a site's is that within a sphere whose radius is about 0.4 of its atom's shortest bond.", "A label such as Sc1 counts that element's sites, in the structure's order.", "r²SCAN puts the magnetic metals Cr, Fe and Co too low in energy beside many of their compounds, so one that has been made can seem unstable, most of all where that element is among its competing phases.", "r²SCAN can give a metal moments that are too large, or that the real one lacks, and can choose the wrong order."], "caution": "Some of these results are doubtful; see the notes after them.", "values": {"magnetic_order": "antiferromagnetic", "kind_of_order_is_decided_in_this_method": true, "net_moment_μB_per_formula_unit": 0.0, "site_moments_μB": {"Sc1": [0.05, -0.05], "Sc2": [0.18, -0.18], "Sc4": [0.46, -0.46], "Sc5": [0.17, -0.17], "Sc6": [0.21, -0.21], "Sc7": [0.14, -0.14]}, "list_of_orders": [{"order": "the ground state's order (spins opposed in all of the Sc2–Sc2 pairs at 3.19 Å and all of the Sc6–Sc6 pairs at 3.20 Å)", "energy_meV_per_magnetic_atom": -21}, {"order": "spins opposed in all of the Sc2–Sc2 pairs at 3.19 Å, all of the Sc6–Sc6 pairs at 3.20 Å, all of the Sc7–Sc7 pairs at 3.30 Å and all of the Sc6–Sc7 pairs at 3.49 Å", "energy_meV_per_magnetic_atom": -15.1}, {"order": "spins opposed in none of the Sc2–Sc2 pairs at 3.19 Å, none of the Sc6–Sc6 pairs at 3.20 Å, all of the Sc7–Sc7 pairs at 3.30 Å and none of the Sc6–Sc7 pairs at 3.49 Å (0.1 μB on Co)", "energy_meV_per_magnetic_atom": -9.8}, {"order": "parallel spins (0.2 to 0.4 μB on only 2/5 of the Sc)", "energy_meV_per_magnetic_atom": 0}, {"order": "spins opposed in all of the Co–Sc5 pairs at 2.47 Å and all of the Sc2–Sc2 pairs at 3.19 Å (0.2 μB on only 3/5 of the Sc and 0.2 μB on Co)", "energy_meV_per_magnetic_atom": 6.5}]}, "structure": {"cell": {"a": 5.783, "b": 7.466, "c": 8.873, "alpha": 65.12, "beta": 88.86, "gamma": 82.34}, "sites": [["Sc", "1a", 0, 0, 0], ["Sc", "2i", 0.055, 0.5178, 0.3161], ["Sc", "2i", 0.17, 0.0655, 0.6095], ["Sc", "2i", 0.2292, 0.6167, 0.939], ["Sc", "2i", 0.3088, 0.1568, 0.2278], ["Sc", "2i", 0.4118, 0.6725, 0.5596], ["Sc", "2i", 0.4411, 0.2309, 0.8517], ["Co", "2i", 0.1977, 0.8284, 0.2845]], "relaxed_in": "r²SCAN", "starting_structure": "a calculated one from the Alexandria database"}, "ground_state": {"method": "r²SCAN", "program": "dft", "energy_above_hull_meV_per_atom": 71}, "notes_on_the_results": {"notes": ["By their coarse meshes of k-points, the list's energies can be several meV off.", "Spins are parallel out to 7.47 Å, and opposed in all of the Sc4–Sc4 pairs at 7.73 Å and in all at 8.34 Å. That leaves out the Sc atoms with smaller moments. The spins form (001) layers 1.0 to 7.1 Å apart, two up and two down.", "This is the lowest state found from 35 collinear starts. The list's distances and energies, per magnetic atom, are from rougher runs with fewer k-points, on the structure relaxed from parallel spins. With the two compared states relaxed and with the full k-points, this state lies 25 meV per magnetic atom below parallel spins. The list leaves out further states, from −5.9 up. The atoms that count as magnetic here are 15% of the Sc."]}}